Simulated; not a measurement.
{"title": "Electromigration: the electrons' wind on dissolved Zr as it jumps into a vacancy of Ag", "method": "Plane-wave PAW DFT, at 570 eV with a Fermi–Dirac smearing of 0.1 eV and no spin–orbit coupling, in a cell of 64 sites at the cold lattice. r²SCAN relaxed this named jump's ends, from shaken starts, and its path, by a nudged elastic band of five images, and searched its start and top for lower electronic states. Other routes through the crystal weren't searched here. On a spline through that band, and with no further relaxation, 11 images (half of them by symmetry) gave self-consistent Hamiltonians on 5×5×5 k-points, which the program projected on s, p and d orbitals on 2×2×2. The highest energy is that of a parabola through the top three. The wind is from our own script, and not from that program. It sets each Hamiltonian into the infinite crystal, solves for the scattered waves at the Fermi level (broadened by 0.06 eV) to all orders, fills them as a current would with one relaxation time for all, and sums their work on the atom and its yielding neighbours. Between images it interpolates the Hamiltonians by a cubic, and takes more points of that wherever the force peaks. PBEsol, RPBE and LAK take the same path, scaled to each one's own volume of the crystal, and start from the same spin state. This is a jump in the bulk, whereas atoms in a thin line mostly move along its boundaries and faces. LAK's energies aren't given.", "our tests": "From cells of 64 sites to ones of 108 or 125, r²SCAN's K changed by 1 to 11% for the own atoms of Al, Cu and Mo, by 9 µΩ·cm (over half of a value near zero) for Rh's, and by 40% for Ni in NiAl. From about 100 sites to twice as many, it changed by 7% for that jump and by 4% for one of Al in CuAl2. Twice as many images changed it by 2% or less for Mn in Cu and Nb in Al3Nb, by 3 and 12 µΩ·cm (17% and nearly all, of values near zero) for Ir in IrAl and Rh in RhSi, and by 6 to 48% for Co in Cu, Rh, Ir, W and Co2Si, whose electronic state seems to switch on the way. A band of 11 images changed it by at most 5% in five crooked jumps, and twice the broadening raised Mo's by 11%. On unrelaxed jumps in PBEsol, a rough second route through the program's own linear response gave the force at the top within about 15% in Cu and Al and 35% in Mo. The single relaxation time is untested, and matters most where electrons and holes nearly cancel.", "lab check": "This method missed its lab check. Against 14 firmly measured effective charges times resistivities, nearly all in noble or simple metals, the main method had the wrong sign in 1 (sodium, whose cold cell distorted), and erred by a factor of 1.7 on average, with a wrong sign counted as tenfold. Against 14 less certain ones it had the wrong sign in 4, and the factor was 3.3. In transition metals its sign was wrong in 3 of 4. Most measurements include the direct force, and laboratories differ severalfold. We found none for Ru, Mo, Rh, Ir, W or a compound.", "host": {"formula": "Ag", "structure": "fcc", "space group": "Fm-3m (225)", "a, b and c in r²SCAN, Å": [4.105, 4.105, 4.105]}, "jump": {"sites": "from the Ag site to another", "length, Å": 2.9, "in units of a, b and c": [0.0, 0.5, 0.5]}, "result": {"about": "K is the current's work over the whole jump, divided by the jump's length, the charge e and the current density. It's negative where the atom is pushed along the electrons' flow, towards the anode, and K over the metal's resistivity is the wind's part of this jump's effective charge Z*. The field's direct force isn't in it. An element's measured Z* combines all the jumps that carry it through the crystal, and a solute's also has the flow of vacancies around it.", "the wind's coefficient K, in µΩ·cm, for a current along the jump": {"r²SCAN": -617, "PBEsol": -557, "RPBE": -652, "LAK": -770}, "K with the Fermi level 0.05 eV lower and higher, in r²SCAN": [-578, -657], "direction": "As calculated, with the current along the jump, the wind pushes it along the electrons' flow in each method, and their range is 33% of their mean. This record's doubts may reach the sign too.", "the size of its mean force at 10 MA/cm², in r²SCAN, eV/µm": 0.62, "the highest energy over the start, with no current, eV": {"r²SCAN": 0.51, "PBEsol": 0.58, "RPBE": 0.54}, "rates": {"about": "The common logarithm of (kT/h) exp(−E/kT), per second, for this jump once the vacancy is there, with the highest energy as E. The prefactor is assumed, so it may be a power of ten or two off. In our tests, larger cells changed such barriers by up to 7%, or by up to about 2.5 powers of ten at 105 °C.", "105 °C": {"r²SCAN": 6.1, "PBEsol": 5.2, "RPBE": 5.7}, "400 °C": {"r²SCAN": 9.3, "PBEsol": 8.8, "RPBE": 9.1}}}, "along the path, in r²SCAN": {"the atom's progress along the jump at each image, Å": [0.14, 0.33, 0.57, 0.85, 1.15, 1.45, 1.75, 2.05, 2.34, 2.57, 2.76], "energy at each image, eV": [0.0, 0.04, 0.16, 0.32, 0.46, 0.51, 0.46, 0.32, 0.16, 0.04, 0.0], "K in each stretch between images, µΩ·cm": [-824, -765, -689, -623, -586, -586, -623, -689, -765, -821], "its nearest atoms in r²SCAN, Å": {"at the start": ["4 Ag at 2.88", "2 Ag at 2.91", "4 Ag at 2.97", "1 Ag at 3.01"], "at the top": ["4 Ag at 2.76", "2 Ag at 3.12", "2 Ag at 3.13"]}, "the whole defect's resistivity, µΩ·cm per at.%": {"by our script, with Ziman's formula, along the jump": {"at the start": 14.9, "at the middle image": 7.99}, "at the start, as a mean over directions": {"by that formula": 16.1, "by the program's own solver, in r²SCAN": 14.7}}}, "doubts": ["Some of these results are doubtful; see the notes after them."], "series": ["The electrons' wind on dissolved Zr in conductors for wiring", "The electrons' wind on atoms that jump 2.90 Å into a vacancy of Ag"], "structures, in r²SCAN": {"crystal": {"primitive vectors, Å": [[0.0, 2.0523, 2.0523], [2.0523, 0.0, 2.0523], [2.0523, 2.0523, 0.0]], "atoms, Å": ["Ag 0 0 0"], "supercell, in primitive vectors": [[4, 0, 0], [0, 4, 0], [0, 0, 4]]}, "the jump's two sites, Å": [[0.0, 0.0, 0.0], [0.0, 2.0523, 2.0523]], "the atom and its nearest at the start, from its first site": ["Zr -0.001 0.099 0.101", "Ag 2.094 2.073 0.021", "Ag -2.093 0.019 2.077", "Ag -2.091 2.076 0.019", "Ag 2.092 0.018 2.077", "Ag 0 -2.043 2.076", "Ag -0.002 2.074 -2.043", "Ag -2.052 -2.045 0.007", "Ag 2.05 -2.044 0.009", "Ag -2.051 0.007 -2.048", "Ag 2.052 0.009 -2.046", "Ag 0.001 -2.028 -2.029", "Ag 0 0.04 4.042", "Ag 0.003 4.04 0.041", "Ag -4.114 -0.003 -0.004", "Ag 4.115 0 0.001", "Ag -0.003 -4.097 0.009", "Ag 0 0.01 -4.098"], "the atom and its nearest at the top, from its first site": ["Zr 0 1.026 1.026", "Ag 2.289 2.115 -0.059", "Ag 2.287 -0.063 2.116", "Ag -2.289 -0.063 2.111", "Ag -2.287 2.116 -0.063", "Ag -0.005 -1.936 2.011", "Ag 0.005 3.988 0.042", "Ag -0.002 2.013 -1.94", "Ag 0.002 0.039 3.993", "Ag -2.001 2.021 4.012", "Ag 2.002 0.031 -1.96", "Ag -2.002 4.013 2.022", "Ag 2.002 -1.961 0.03", "Ag -2.005 -1.964 0.027", "Ag -2.005 0.031 -1.965", "Ag 2.005 4.016 2.025", "Ag 2.005 2.022 4.017", "Ag -0.001 -2.007 -2.008", "Ag 0.001 4.059 4.061"]}, "notes_on_the_results": {"doubts": ["Even the cell's outer half moves by 0.06 Å (rms), so the strain fills the cell. "]}, "run_times": ["r²SCAN relaxation of the perfect crystal (1 atoms): 7 s on 8 vCPUs (AMD EPYC).", "r²SCAN relaxations and nudged elastic band in the DFT code (63 atoms): 4,425 s on 16 vCPUs (Intel Xeon 6975P-C).", "r²SCAN single points along a jump, with their models in local orbitals, in the DFT code (63 atoms): 864 s on 16 vCPUs (AMD EPYC 9R45).", "PBEsol stresses of the perfect crystal, for its volume, in the DFT code (1 atoms): 8 s on 8 vCPUs (AMD EPYC).", "PBEsol single points along a jump, with their models in local orbitals, in the DFT code (63 atoms): 2,022 s on 16 vCPUs (Intel Xeon Platinum 8259CL).", "RPBE stresses of the perfect crystal, for its volume, in the DFT code (1 atoms): 8 s on 8 vCPUs (AMD EPYC).", "RPBE single points along a jump, with their models in local orbitals, in the DFT code (63 atoms): 1,076 s on 16 vCPUs (Intel Xeon 6975P-C).", "LAK stresses of the perfect crystal, for its volume, in the DFT code (1 atoms): 7 s on 8 vCPUs (AMD EPYC).", "LAK single points along a jump, with their models in local orbitals, in the DFT code (63 atoms): 1,408 s on 16 vCPUs (Intel Xeon 6975P-C).", "r²SCAN residual resistivity in the DFT code (63 atoms): 182 s on 16 vCPUs (Intel Xeon 6975P-C)."]}